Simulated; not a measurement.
{"case": "N in place of Si at the interface of SiO₂ on Si(001), abrupt model", "method": "The results below are calculated by density functional theory, and not measured. Each follows the name of its functional. The learned potential PET-MAD relaxed 285 starting structures. From its lowest, undistorted sites and displacements of the best, r²SCAN in our DFT code (PAW, 500 eV, Gaussian smearing of 0.1 eV) relaxed 43 to 0.02 eV/Å on a shifted 3×3 k-mesh, and gave the listed sites' values on 6×6. The slab has a dipole correction. Its two ends are held, at the distance that PET-MAD's relaxation or else the clean cell gave, unless r²SCAN's stress across it was over 0.3 GPa and so reset that. HSE06, also in our DFT code, ran on the whole cell at r²SCAN's structures. Its value is its difference from r²SCAN on 3×3, added to r²SCAN's. Taking that on 2×2 instead moves the energies and shifts that are given by up to 0.07 eV. For the lower density, only each region's lowest site, and any undistorted rival of a distorted one, were relaxed again by r²SCAN in a wider cell, with spin where they had it and values on 3×3. The meshes leave a change of under about 0.03 eV between the densities unresolved. A site has spin only where a moment is given, but HSE06 also allows it on the others that have no wide gap. Nothing has spin–orbit coupling.", "check_against_measurements": "This method failed its check against measurements: at Si/SiO₂, r²SCAN missed six segregation energies from silicon's interior by 0.46 eV (root mean square), binding all five donors and acceptors 0.4 to 0.5 eV too weakly, and HSE06 did no better. Four energies that involve the oxide's interior put the dopant 2.5 to 4.6 eV too high there, and five potential steps missed measured changes in the band offset, mostly at unknown densities of dopant, by 1.06 eV, against 0.64 eV for guessing no change. No measurement tested the offsets themselves, which site is lowest, or any interface but SiO₂ on Si and on SiC.", "numerical_checks": "In 13 cases at insulators, r²SCAN single points in VASP came within 0.06 eV of our DFT code's for one segregation energy each and any shift, and a finer k-mesh moved those by up to 0.03 eV. A longer search found one lower site for that energy, of N by 0.18 eV, and a form of Se in Si that only a dense sheet can take.", "limits": "This is one ordered interface at 0 K, with one dopant atom in each cell. It has no steps, dislocations, vacancies, clusters or second phases, which can dominate a real sample, and nothing tests whether so much of the dopant would dissolve.", "interface": "Calculated figures here are r²SCAN's, unless another method is named. The slab has 29 Å of Si(001), at r²SCAN's lattice constant (a = 5.444 Å), under 15 Å of SiO₂. The oxide is one small network of SiO₄ tetrahedra, of about 2.2 g/cm³ on average, which stands in for the glass but repeats with the cell. The middle of its widest cage is about 2.9 Å from the nearest atom. No bond dangles, and hydrogen closes both outer faces. The cell has four Si atoms that bond both to O and to the semiconductor, with which they are counted. They lie in one plane, and each has two O neighbours. Two O atoms each bridge two of them. It is from 288 networks that were annealed by switching bonds under a model of springs. Of the denser ones with this bonding, the learned potential PET-MAD picked and annealed four of low energy, and r²SCAN's energies chose among those. A real interface has many local structures, and this is only one. It was relaxed in r²SCAN with its top free, and its outer atoms at both ends are held from then on. Two dozen coolings of 3 ps with PET-MAD, which began at 700 to 1900 K, reached no lower structure (by more than 0.015 eV, once r²SCAN had relaxed the nearest).", "definitions": "The segregation energy is that of the cell with N on the lowest site found at the interface, less that with it on the lowest found in one side's interior, both in place of Si. It is negative where the dopant prefers the interface, which reaches from about 3.9 Å under the boundary to 4.3 Å over it. The boundary is the height at which Si, below, meets SiO₂. The energies in sites count from that lowest site at the interface. Every cell is neutral and has one dopant, so in an interior too the dopants form a sheet. Its carriers can pass to the other side, 1 to 2 nm away, so that reference isn't a bulk crystal's at a set Fermi level. The shift, or potential step, is the rise that the dopant gives to the bands of SiO₂ against those of Si, from the electrostatic potential at each side's deep atoms. N was also tried in place of O or as an interstitial, with DFT only where the potential put that near the lowest. Sites that replace different atoms are compared at the chemical potentials that the crystals Si and SiO₂ set, which is the oxygen-poor limit, with silica or germania in the quartz form.", "warnings": ["Some of these results are doubtful; see the notes after them."], "dopant_density_in_1e14_per_cm2": 1.69, "segregation_energy_eV": {"from the interior of Si": {"r2SCAN": -1.1, "HSE06": -1.06}, "from the interior of SiO₂": {"r2SCAN": null, "HSE06": null}}, "potential_step_eV": {"r2SCAN": -0.09, "HSE06": -0.09}, "lowest_site_at_the_interface": {"relaxed_in": "r2SCAN", "place": "the second atomic layer of Si", "sort": "in place of Si", "height_over_the_boundary_A": -1.5, "neighbours": "3 Si at 1.82 to 1.85 Å", "replaces_atom": 5, "moved_off_that_site_A": 0.5, "moment_muB": {"r2SCAN": 1.0}}, "partition_energy_eV": {"inside SiO₂ less inside Si": {"r2SCAN": null, "HSE06": null}}, "at_a_lower_density_in_r2SCAN": {"dopant_density_in_1e14_per_cm2": 0.84, "segregation_energy_eV": {"from the interior of Si": -1.27, "from the interior of SiO₂": null}, "potential_step_eV": -0.04, "neighbours_at_the_interface": "3 Si at 1.80 to 1.83 Å"}, "over_all_sorts_of_site_in_r2SCAN": {"lowest_sort": {"at the interface": "in place of O", "inside Si": "as an interstitial"}, "segregation_energy_eV": {"from the interior of Si": -1.92}, "potential_step_eV": 0.48}, "sites": [{"relaxed_in": "r2SCAN", "place": "the interior of Si", "sort": "as an interstitial", "height_over_the_boundary_A": -14.7, "neighbours": "2 Si at 1.63 Å", "counts_as_the_interface": false, "energy_eV": {"r2SCAN": 1.07}}, {"relaxed_in": "r2SCAN", "place": "the interior of Si", "sort": "as an interstitial", "height_over_the_boundary_A": -12.7, "neighbours": "3 Si at 1.72 to 1.76 Å", "largest_move_of_another_atom_A": 0.7, "moment_muB": {"r2SCAN": 1.0}, "counts_as_the_interface": false, "energy_eV": {"r2SCAN": 0.92}, "raises_the_upper_ends_levels_against_the_lowers_by_eV": {"r2SCAN": -0.11}}, {"relaxed_in": "r2SCAN", "place": "the interior of Si", "sort": "in place of Si", "height_over_the_boundary_A": -12.7, "neighbours": "4 Si at 2.02 to 2.03 Å", "replaces_atom": 37, "counts_as_the_interface": false, "energy_eV": {"r2SCAN": 1.11}}, {"relaxed_in": "r2SCAN", "place": "the interior of Si", "sort": "in place of Si", "height_over_the_boundary_A": -12.4, "neighbours": "3 Si at 1.82 to 1.86 Å", "replaces_atom": 37, "moved_off_that_site_A": 0.6, "moment_muB": {"r2SCAN": 1.0}, "counts_as_the_interface": false, "energy_eV": {"r2SCAN": 1.1, "HSE06": 1.06}}, {"relaxed_in": "r2SCAN", "place": "the sixth atomic layer of Si", "sort": "in place of Si", "height_over_the_boundary_A": -7.3, "neighbours": "4 Si at 2.01 to 2.03 Å", "replaces_atom": 24, "counts_as_the_interface": false, "energy_eV": {"r2SCAN": 1.05}}, {"relaxed_in": "r2SCAN", "place": "the third atomic layer of Si", "sort": "in place of Si", "height_over_the_boundary_A": -3.2, "neighbours": "4 Si at 1.96 to 2.07 Å", "replaces_atom": 10, "counts_as_the_interface": true, "energy_eV": {"r2SCAN": 1.04}, "potential_step_eV": {"r2SCAN": -0.02}}, {"relaxed_in": "r2SCAN", "place": "the second atomic layer of Si", "sort": "in place of Si", "height_over_the_boundary_A": -1.9, "neighbours": "4 Si at 1.97 to 2.03 Å", "replaces_atom": 5, "counts_as_the_interface": true, "energy_eV": {"r2SCAN": 0.32}, "potential_step_eV": {"r2SCAN": -0.19}}, {"relaxed_in": "r2SCAN", "place": "the second atomic layer of Si", "sort": "in place of Si", "height_over_the_boundary_A": -1.6, "neighbours": "3 Si at 1.82 to 1.85 Å", "replaces_atom": 5, "moved_off_that_site_A": 0.5, "moment_muB": {"r2SCAN": 1.0}, "counts_as_the_interface": true, "energy_eV": {"r2SCAN": 0.09}, "potential_step_eV": {"r2SCAN": -0.11}}, {"relaxed_in": "r2SCAN", "place": "the second atomic layer of Si", "sort": "in place of Si", "height_over_the_boundary_A": -1.5, "neighbours": "3 Si at 1.82 to 1.85 Å", "replaces_atom": 5, "moved_off_that_site_A": 0.5, "moment_muB": {"r2SCAN": 1.0}, "counts_as_the_interface": true, "energy_eV": {"r2SCAN": 0.0, "HSE06": 0.0}, "potential_step_eV": {"r2SCAN": -0.09, "HSE06": -0.09}}, {"relaxed_in": "r2SCAN", "place": "the second atomic layer of Si", "sort": "in place of Si", "height_over_the_boundary_A": -1.5, "neighbours": "3 Si at 1.82 to 1.83 Å", "replaces_atom": 6, "moved_off_that_site_A": 0.6, "moment_muB": {"r2SCAN": 1.0}, "counts_as_the_interface": true, "energy_eV": {"r2SCAN": 0.05}, "potential_step_eV": {"r2SCAN": -0.1}}, {"relaxed_in": "r2SCAN", "place": "the second atomic layer of Si", "sort": "in place of Si", "height_over_the_boundary_A": -1.5, "neighbours": "3 Si at 1.82 to 1.83 Å", "replaces_atom": 6, "moved_off_that_site_A": 0.6, "moment_muB": {"r2SCAN": 1.0}, "counts_as_the_interface": true, "energy_eV": {"r2SCAN": 0.03, "HSE06": 0.01}, "potential_step_eV": {"r2SCAN": -0.08, "HSE06": -0.07}}, {"relaxed_in": "r2SCAN", "place": "the first atomic layer of Si", "sort": "in place of Si", "height_over_the_boundary_A": -0.9, "neighbours": "1 O at 1.49 Å and 2 Si at 1.83 to 1.86 Å", "replaces_atom": 4, "moved_off_that_site_A": 0.9, "largest_move_of_another_atom_A": 1.1, "counts_as_the_interface": true, "energy_eV": {"r2SCAN": 5.19}, "potential_step_eV": {"r2SCAN": 0.23}}, {"relaxed_in": "r2SCAN", "place": "the interface", "sort": "in place of O", "height_over_the_boundary_A": -0.1, "neighbours": "2 Si at 1.63 Å", "replaces_atom": 137, "counts_as_the_interface": true, "energy_eV": {"r2SCAN": -0.99, "HSE06": -0.9}, "potential_step_eV": {"r2SCAN": 0.48, "HSE06": 0.45}}, {"relaxed_in": "r2SCAN", "place": "the interior of SiO₂", "sort": "in place of Si", "height_over_the_boundary_A": 6.3, "neighbours": "3 O at 1.37 to 1.45 Å", "replaces_atom": 97, "moved_off_that_site_A": 0.5, "largest_move_of_another_atom_A": 1.1, "moment_muB": {"r2SCAN": 0.9}, "counts_as_the_interface": false, "energy_eV": {"r2SCAN": 12.88}, "raises_the_upper_ends_levels_against_the_lowers_by_eV": {"r2SCAN": 1.11}}, {"relaxed_in": "r2SCAN", "place": "the interior of SiO₂", "sort": "in place of Si", "height_over_the_boundary_A": 6.3, "neighbours": "3 O at 1.36 to 1.43 Å", "replaces_atom": 97, "moved_off_that_site_A": 0.4, "largest_move_of_another_atom_A": 1.0, "moment_muB": {"r2SCAN": 0.9}, "counts_as_the_interface": false, "energy_eV": {"r2SCAN": 12.81, "HSE06": 12.47}, "raises_the_upper_ends_levels_against_the_lowers_by_eV": {"r2SCAN": 0.93}}, {"relaxed_in": "r2SCAN", "place": "the interior of SiO₂", "sort": "in place of O", "height_over_the_boundary_A": 6.7, "neighbours": "2 Si at 1.69 to 1.70 Å", "replaces_atom": 144, "moment_muB": {"r2SCAN": 0.9}, "counts_as_the_interface": false, "energy_eV": {"r2SCAN": 0.13}, "raises_the_upper_ends_levels_against_the_lowers_by_eV": {"r2SCAN": 0.81}}, {"relaxed_in": "r2SCAN", "place": "the interior of SiO₂", "sort": "in place of O", "height_over_the_boundary_A": 7.6, "neighbours": "2 Si at 1.68 to 1.70 Å", "replaces_atom": 142, "moment_muB": {"r2SCAN": 0.9}, "counts_as_the_interface": false, "energy_eV": {"r2SCAN": 0.22}, "raises_the_upper_ends_levels_against_the_lowers_by_eV": {"r2SCAN": 0.77}}, {"relaxed_in": "r2SCAN", "place": "the interior of SiO₂", "sort": "in place of Si", "height_over_the_boundary_A": 8.1, "neighbours": "3 O at 1.34 to 1.44 Å", "replaces_atom": 110, "moment_muB": {"r2SCAN": 1.0}, "counts_as_the_interface": false, "energy_eV": {"r2SCAN": 13.26}, "raises_the_upper_ends_levels_against_the_lowers_by_eV": {"r2SCAN": 0.45}}], "change_in_an_electrons_potential_energy": {"about": "In r²SCAN, with the dopant on that lowest site: the median over the other atoms in slices of 4 Å, against the deep atoms of Si.", "height_over_the_boundary_A": [-29, -26, -22, -18, -14, -10, -6, -2, 3, 7, 10, 14], "eV": [0.0, 0.0, 0.0, 0.0, 0.0, 0.0, 0.01, -0.1, -0.08, -0.09, -0.09, -0.09]}, "why_null": ["For r²SCAN's segregation energy from SiO₂, HSE06's segregation energy from SiO₂, r²SCAN's partition energy, HSE06's partition energy and the lower density's energy from SiO₂: such values for the interior of SiO₂ missed measurements by 2.5 eV or more, so the calculated energies in the oxide are given only in sites."], "structures": {"about": "Cartesian positions in Å, both relaxed in r²SCAN. The doped one has the lowest site at the interface, and began from PET-MAD's relaxed structure. Atoms count from 1.", "cell": [[7.6995, 0.0, 0.0], [0.0, 7.6995, 0.0], [0.0, 0.0, 59.0747]], "boundary_z": 36.48, "held_atoms": [81, 82, 83, 84, 85, 86, 87, 88, 89, 90, 91, 92, 93, 94, 95, 96, 103, 106, 109, 113, 117, 118, 119, 120, 122, 126, 132, 148, 150, 155], "clean": ["Si 3.843 2.349 35.931", "Si 3.910 5.507 36.017", "Si 7.666 1.525 35.892", "Si 0.000 6.081 36.007", "Si 5.747 1.912 34.605", "Si 5.798 5.778 34.652", "Si 1.916 1.953 34.639", "Si 1.952 5.795 34.719", "Si 5.817 3.858 33.279", "Si 5.726 7.686 33.264", "Si 1.970 0.003 33.310", "Si 1.887 3.890 33.304", "Si 3.845 3.860 31.965", "Si 3.836 7.684 31.887", "Si 0.009 0.011 31.967", "Si 0.009 3.881 31.897", "Si 3.846 1.942 30.580", "Si 3.842 5.756 30.556", "Si 0.011 1.927 30.582", "Si 0.001 5.809 30.562", "Si 5.778 1.935 29.223", "Si 5.774 5.785 29.205", "Si 1.927 1.933 29.210", "Si 1.921 5.780 29.196", "Si 5.781 3.855 27.851", "Si 5.770 0.014 27.851", "Si 1.930 0.010 27.845", "Si 1.918 3.853 27.842", "Si 3.852 3.856 26.491", "Si 3.852 0.011 26.482", "Si 7.698 0.009 26.491", "Si 7.697 3.853 26.480", "Si 3.851 1.935 25.123", "Si 3.852 5.781 25.127", "Si 7.698 1.928 25.121", "Si 7.698 5.783 25.127", "Si 5.774 1.931 23.760", "Si 5.775 5.781 23.764", "Si 1.925 1.932 23.763", "Si 1.925 5.781 23.766", "Si 5.775 3.856 22.401", "Si 5.774 0.005 22.401", "Si 1.926 0.005 22.403", "Si 1.924 3.857 22.403", "Si 3.849 3.856 21.041", "Si 3.849 0.005 21.039", "Si 0.000 0.005 21.041", "Si 0.000 3.856 21.040", "Si 3.850 1.930 19.680", "Si 3.849 5.779 19.678", "Si 0.000 1.930 19.680", "Si 0.000 5.780 19.679", "Si 5.775 1.929 18.319", "Si 5.775 5.779 18.318", "Si 1.925 1.929 18.318", "Si 1.925 5.779 18.317", "Si 5.775 3.854 16.957", "Si 5.775 0.004 16.957", "Si 1.925 0.004 16.957", "Si 1.925 3.854 16.956", "Si 3.850 3.853 15.596", "Si 3.850 0.003 15.595", "Si 0.000 0.003 15.596", "Si 0.000 3.853 15.595", "Si 3.850 1.928 14.234", "Si 3.850 5.777 14.235", "Si 0.000 1.928 14.234", "Si 0.000 5.778 14.234", "Si 5.775 1.927 12.873", "Si 5.775 5.777 12.874", "Si 1.925 1.927 12.873", "Si 1.925 5.777 12.874", "Si 5.775 3.852 11.513", "Si 5.775 0.002 11.513", "Si 1.925 0.002 11.513", "Si 1.925 3.852 11.513", "Si 3.850 3.850 10.153", "Si 3.850 0.000 10.153", "Si 7.700 0.000 10.153", "Si 7.700 3.850 10.153", "Si 3.850 1.925 8.796", "Si 3.850 5.775 8.796", "Si 0.000 1.925 8.796", "Si 0.000 5.775 8.796", "Si 5.775 1.925 7.435", "Si 5.775 5.775 7.435", "Si 1.925 1.925 7.435", "Si 1.925 5.775 7.435", "H 5.775 0.771 6.500", "H 5.775 3.079 6.500", "H 5.775 6.929 6.500", "H 5.775 4.621 6.500", "H 1.925 3.079 6.500", "H 1.925 0.771 6.500", "H 1.925 4.621 6.500", "H 1.925 6.929 6.500", "Si 2.503 0.457 43.244", "Si 2.191 3.413 42.902", "Si 4.037 0.150 38.207", "Si 5.508 4.362 40.157", "Si 4.369 4.125 49.252", "Si 5.080 4.545 43.106", "Si 2.013 3.015 51.055", "Si 2.470 4.147 39.978", "Si 6.377 7.444 40.085", "Si 1.561 7.623 50.669", "Si 7.018 1.248 45.543", "Si 1.193 6.640 45.684", "Si 6.255 0.644 50.595", "Si 7.571 4.039 44.654", "Si 5.582 0.017 43.004", "Si 5.006 1.425 47.889", "Si 6.701 3.592 51.201", "Si 0.070 3.739 38.158", "Si 3.050 6.673 48.126", "Si 1.749 7.223 40.291", "H 6.533 4.315 52.465", "H 2.274 3.100 52.499", "H 2.160 6.969 51.837", "H 5.153 7.504 51.079", "O 2.300 6.230 46.774", "O 3.147 3.852 50.273", "O 1.985 6.841 49.324", "O 1.953 0.068 41.785", "O 5.694 1.403 46.439", "O 6.261 2.039 51.434", "O 0.322 0.186 46.231", "O 2.261 3.235 41.296", "O 6.003 3.924 44.262", "O 5.458 6.111 43.092", "O 6.636 3.599 39.301", "O 7.649 7.562 50.820", "O 7.560 2.498 37.176", "O 2.856 0.152 39.306", "O 0.103 2.668 45.480", "O 6.081 0.992 49.020", "O 3.902 3.915 36.449", "O 7.693 7.671 36.447", "O 3.782 0.385 47.885", "O 0.258 7.572 39.765", "O 0.201 5.372 45.500", "O 6.602 0.662 44.080", "O 5.896 5.915 40.153", "O 3.508 4.247 43.390", "O 1.961 5.629 40.343", "O 6.090 0.429 41.524", "O 5.486 3.861 41.692", "O 0.554 3.650 50.724", "O 3.995 6.453 37.362", "O 2.066 1.465 50.578", "O 1.931 7.089 44.309", "O 3.784 1.404 37.243", "O 7.637 5.158 37.368", "O 4.124 5.525 48.493", "O 5.765 4.254 50.058", "O 0.829 4.162 43.343", "O 5.475 0.402 38.914", "O 4.458 2.914 48.187", "O 4.105 0.566 43.270", "O 1.557 3.595 38.774", "O 2.056 1.963 43.591", "O 4.027 4.136 39.540"], "doped": ["Si 4.206 2.107 35.825", "Si 4.057 5.314 36.102", "Si 7.394 1.500 35.878", "Si 0.027 6.095 36.139", "N 5.775 1.498 35.051", "Si 5.861 5.852 34.751", "Si 1.940 1.926 34.746", "Si 2.022 5.748 34.917", "Si 5.834 4.072 33.295", "Si 5.753 7.959 33.722", "Si 1.996 -0.020 33.484", "Si 1.905 3.893 33.461", "Si 3.843 3.961 32.109", "Si 3.928 7.843 32.187", "Si -0.022 0.132 32.254", "Si 0.053 3.958 32.036", "Si 3.874 2.028 30.772", "Si 3.906 5.918 30.798", "Si 0.044 1.989 30.775", "Si -0.002 5.945 30.793", "Si 5.808 2.005 29.423", "Si 5.801 5.873 29.408", "Si 1.957 2.018 29.406", "Si 1.953 5.948 29.448", "Si 5.807 3.937 28.065", "Si 5.795 0.093 28.044", "Si 1.957 0.115 28.027", "Si 1.948 3.984 28.099", "Si 3.868 3.948 26.717", "Si 3.879 0.095 26.675", "Si 7.721 0.095 26.685", "Si 7.734 3.949 26.709", "Si 3.869 2.028 25.335", "Si 3.874 5.858 25.332", "Si 7.726 2.024 25.336", "Si 7.722 5.862 25.332", "Si 5.797 2.018 23.975", "Si 5.797 5.852 23.969", "Si 1.947 2.008 23.969", "Si 1.947 5.851 23.971", "Si 5.795 3.929 22.602", "Si 5.794 0.082 22.616", "Si 1.945 0.076 22.611", "Si 1.943 3.927 22.604", "Si 3.868 3.917 21.243", "Si 3.869 0.068 21.249", "Si 0.017 0.068 21.250", "Si 0.019 3.917 21.241", "Si 3.865 1.987 19.883", "Si 3.866 5.840 19.884", "Si 0.016 1.987 19.883", "Si 0.015 5.841 19.883", "Si 5.789 1.976 18.520", "Si 5.789 5.828 18.520", "Si 1.940 1.976 18.520", "Si 1.940 5.829 18.521", "Si 5.787 3.898 17.159", "Si 5.786 0.049 17.157", "Si 1.937 0.049 17.157", "Si 1.937 3.899 17.159", "Si 3.861 3.887 15.796", "Si 3.861 0.037 15.794", "Si 0.011 0.037 15.795", "Si 0.011 3.887 15.796", "Si 3.858 1.959 14.433", "Si 3.858 5.808 14.433", "Si 0.008 1.959 14.433", "Si 0.008 5.808 14.433", "Si 5.782 1.948 13.071", "Si 5.782 5.797 13.070", "Si 1.932 1.947 13.070", "Si 1.932 5.797 13.070", "Si 5.779 3.868 11.708", "Si 5.779 0.019 11.709", "Si 1.930 0.019 11.709", "Si 1.929 3.868 11.708", "Si 3.854 3.854 10.347", "Si 3.854 0.004 10.348", "Si 7.703 0.004 10.348", "Si 7.703 3.854 10.347", "Si 3.850 1.925 8.988", "Si 3.850 5.775 8.988", "Si 0.000 1.925 8.988", "Si 0.000 5.775 8.988", "Si 5.775 1.925 7.627", "Si 5.775 5.775 7.627", "Si 1.925 1.925 7.627", "Si 1.925 5.775 7.627", "H 5.775 0.771 6.692", "H 5.775 3.079 6.692", "H 5.775 6.929 6.692", "H 5.775 4.621 6.692", "H 1.925 3.079 6.692", "H 1.925 0.771 6.692", "H 1.925 4.621 6.692", "H 1.925 6.929 6.692", "Si 2.473 0.316 43.192", "Si 2.093 3.271 42.822", "Si 4.082 -0.026 38.197", "Si 5.470 4.220 40.168", "Si 4.370 4.118 49.250", "Si 4.984 4.413 43.118", "Si 2.013 3.015 51.055", "Si 2.443 3.972 39.852", "Si 6.351 7.301 40.140", "Si 1.561 7.623 50.669", "Si 6.994 1.144 45.540", "Si 1.178 6.543 45.673", "Si 6.255 0.644 50.595", "Si 7.533 3.942 44.625", "Si 5.501 -0.103 43.043", "Si 4.991 1.406 47.891", "Si 6.701 3.592 51.201", "Si 0.005 3.682 38.145", "Si 3.037 6.655 48.121", "Si 1.763 7.073 40.204", "H 6.533 4.315 52.465", "H 2.274 3.100 52.499", "H 2.160 6.969 51.837", "H 5.153 7.504 51.079", "O 2.295 6.182 46.772", "O 3.147 3.852 50.273", "O 1.978 6.833 49.323", "O 2.087 -0.203 41.719", "O 5.687 1.361 46.447", "O 6.261 2.039 51.434", "O 0.301 0.084 46.227", "O 2.172 3.145 41.213", "O 5.953 3.853 44.273", "O 5.258 6.002 43.108", "O 6.669 3.500 39.372", "O 7.649 7.562 50.820", "O 7.252 2.604 37.044", "O 2.800 0.081 39.184", "O 0.085 2.558 45.423", "O 6.070 0.979 49.020", "O 4.275 3.677 36.348", "O 7.641 7.705 36.530", "O 3.761 0.372 47.880", "O 0.232 7.434 39.824", "O 0.209 5.254 45.488", "O 6.548 0.494 44.116", "O 5.814 5.786 40.177", "O 3.425 4.035 43.382", "O 1.968 5.484 40.107", "O 6.062 0.279 41.578", "O 5.418 3.738 41.709", "O 0.554 3.650 50.724", "O 4.094 6.188 37.507", "O 2.066 1.465 50.578", "O 1.898 6.972 44.281", "O 3.967 1.140 37.101", "O 7.630 5.184 37.512", "O 4.123 5.517 48.492", "O 5.765 4.254 50.058", "O 0.757 4.056 43.288", "O 5.460 0.298 38.988", "O 4.456 2.902 48.187", "O 4.063 0.549 43.320", "O 1.526 3.384 38.647", "O 1.887 1.793 43.428", "O 4.023 3.908 39.495"]}, "notes_on_the_results": {"warnings": ["At the interface r²SCAN puts N 0.99 eV lower in place of O, so the main values aren't those of its lowest site.", "Inside Si, r²SCAN puts N 0.18 eV lower as an interstitial, so the main value from there isn't counted from its lowest site.", "In r²SCAN the segregation energy from Si changes by −0.17 eV at the lower density, so the main value isn't a lone dopant's."]}, "run_times": ["r²SCAN relaxation in our DFT code, 73 runs (162 to 324 atoms): 82 to 2,478 s each on 16 vCPUs (AMD EPYC, Intel Xeon).", "search of the dopant's sites with the learned potential PET-MAD (162 atoms): 1,029 s on 16 vCPUs (AMD EPYC).", "r²SCAN single point in our DFT code, 35 runs (2 to 324 atoms): 4 to 360 s each on 16 vCPUs (AMD EPYC).", "r²SCAN single point in our DFT code, 16 runs (162 to 324 atoms): 247 to 672 s each on 32 vCPUs (AMD EPYC).", "HSE06 single point in our DFT code, 6 runs (162 atoms): 182 to 471 s each on 32 vCPUs (AMD EPYC).", "HSE06 single point in our DFT code, 8 runs (2 to 162 atoms): 7 to 432 s each on 16 vCPUs (AMD EPYC).", "r²SCAN relaxation in our DFT code, 4 runs (324 atoms): 427 to 1,099 s each on 32 vCPUs (AMD EPYC).", "r²SCAN band edges of a bulk crystal in our DFT code, 2 runs (2 atoms): 4 to 5 s each on 16 vCPUs (AMD EPYC).", "HSE06 band edges of a bulk crystal in our DFT code (2 atoms): 6 s on 16 vCPUs (AMD EPYC)."]}